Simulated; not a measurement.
{"material": "amorphous SiO₂/largely crystalline HfO₂ with an oxide layer of W, at 10.9×10¹⁴ cations/cm²", "family": "thinner and thicker dipole layers between amorphous silica and largely crystalline hafnia", "design": {"dopant": "W", "codopant": null, "share": 50, "cations": 12}, "added_cations_1e14_per_cm2": {"W": 10.88}, "method": "Learned potentials made this structure. NEP89 quenched the two films, and PET-MAD relaxed them, and then, with every mass set to 25 u, melted the middle of the stack at 5000 K, held it at 3200 K for 4.5 ps, cooled it to 1400 K in 9 ps and then to 100 K, and relaxed it. r²SCAN at 500 eV (PAW, Γ point, dipole correction) then relaxed it for up to 12 steps, towards 0.12 eV/Å. Atoms tagged 0 stayed where the potentials put them, and those tagged 2 moved as one body. The undoped stacks' and crystalline oxides' values were calculated beforehand in the DFT code, with the same PAW files. A threshold shift is the vacuum step of a blank, which is the same stack with a layer of HfO₂, less this stack's. Each film's order is measured by the strongest Bragg peak of its outermost 12 cations, which is 1 in a perfect crystal. With only that many atoms, even a glass has a sizeable peak by chance. They are mostly atoms that are held during the melt, so either film can be less ordered nearer the layer. A cell counts only if a chain of bonds to oxygen joins the silica to the hafnia. By our own rule, a bond is within 1.25 times the sum of two covalent radii, or 3.1 Å for Ag, Cd, Hg, Tl, Pb, Bi and Po. This test wasn't applied to the blank's cells, or to those of the check against measurements. The blank's layer has as many cations as this one. What HSE06 adds to the blank is taken from a blank with eight.", "check_against_measurements": "At this dose the method failed its check. With La, Al and Y, mean shifts from the blank were 0.37 V off, where predicting no shift gives 0.29, though the three came out in the measured order. From the stack with no layer, which wasn't the check's zero, they were 0.20 V off. The measured values were interpolated or scaled from other doses, and the other elements and quantities are unchecked at this one. No measured shift was compared for W.", "limits": "There is no silicon channel, gate metal or fixed charge, and the layer was put at the interface by hand. The potentials have no explicit long-range electrostatics. PET-MAD's energies favour large dipoles more than r²SCAN's do, so it probably exaggerates differences between layers. The slab's free faces can set its gap. The melt's height is fixed by an assumed volume for each oxide, which the added thickness mostly repeats.", "zero_of_the_shifts": "The blank only adds HfO₂ to HfO₂, which should shift nothing, yet its vacuum step lies 0.41 ± 0.05 V from that of the stack with no layer, for an unknown cause. So the zero of these shifts is unsure by about that much, and those from the blank were mostly more negative than the measured ones. This layer's mean shift is negative from the blank and positive from the stack with no layer, so the calculation doesn't show which way it moves a threshold.", "threshold_shift_of_all_cells_V": {"mean": -0.392, "standard_error": 0.086, "cells": 108, "mean_from_the_stack_with_no_layer": 0.01}, "r2SCAN": {"vacuum_step_hafnia_less_silica_eV": -0.019, "slab_gap_eV": 1.605, "highest_filled_state_shares": {"O": 0.95, "Si": 0.0, "Hf": 0.05, "W": 0.0}, "lowest_empty_state_shares": {"O": 0.38, "Si": 0.01, "Hf": 0.01, "W": 0.61}, "threshold_shift_V": -1.784, "largest_force_left_eV_per_angstrom": 0.09, "dopants": {"W": {"effective_coordination_number": 4.55, "oxygen_bond_angstrom": 1.836, "share_of_its_oxygens_on_Si": 0.12, "share_of_its_oxygens_on_Hf": 0.52}}, "strongest_Bragg_peak_of_the_outermost": {"Hf": 1.0, "Si": 0.52}, "fewest_bonds_to_cut_to_part_the_films": 5, "Si_O_Si_bridges": 45, "oxygens_on_one_Si": 6, "O_O_bonds": 0}, "structure_from_the_learned_potentials": {"cell_angstrom": [10.5, 10.5, 33.0], "elements": "O O Si O O O O O O Si Si O Si Si Si O O O Si O O O Si O O O Si Si O O Si O O O Si O Si O O Si O O O O O Si O Si O Si Si O O Si Si Si O O O O O Si O O O O Si Si O O O O Hf Hf O Hf O O Hf O Hf O O Hf Hf O Hf O Hf O O O O O O Hf O O O O O Hf O Hf O O Hf Hf O O Hf O O O O O O O O O Hf O O O O Hf O O Hf Hf Hf O O Hf O Hf Hf O O O O O Hf O O W O O W O O W O O O O O O O O O O O O O O W O O O O O W W O O W O O O O O W O O O W O W W W O", "tags": "100001000111110101000100000111101001000111011101100111001001000100101010111212121111222121222211111122111121212122212122121122121111222222221122111111111111111111111111111111111111111111111111", "positions_angstrom": [[5.347, 4.428, 10.316], [2.27, 1.735, 8.526], [4.449, 5.534, 6.329], [8.019, 7.15, 5.336], [8.524, 3.012, 6.56], [10.078, 5.348, 10.459], [5.318, 6.712, 5.588], [0.569, 9.319, 8.776], [6.514, 10.289, 7.826], [2.776, 0.737, 9.76], [2.164, 7.886, 11.76], [5.826, 8.57, 9.86], [0.31, 3.556, 13.949], [0.468, 1.502, 11.772], [6.81, 8.898, 8.644], [6.41, 3.416, 18.315], [5.598, 1.404, 5.963], [8.326, 9.06, 9.268], [6.651, 0.181, 6.228], [6.735, 7.722, 7.534], [9.37, 0.597, 7.98], [7.779, 7.44, 14.688], [8.494, 4.187, 7.673], [1.124, 5.967, 8.452], [9.398, 8.479, 7.027], [2.342, 7.92, 7.305], [1.857, 1.486, 6.938], [9.648, 3.82, 10.274], [4.112, 0.962, 10.697], [2.542, 6.712, 12.81], [8.055, 3.852, 12.62], [7.057, 4.287, 8.374], [4.034, 4.569, 12.555], [2.818, 5.676, 6.235], [5.484, 4.293, 8.718], [1.542, 4.447, 13.445], [4.62, 2.615, 6.461], [8.17, 0.663, 5.791], [8.886, 5.684, 7.257], [4.967, 8.071, 11.122], [1.848, 9.147, 12.723], [5.507, 6.669, 11.726], [1.88, 10.378, 6.706], [3.412, 7.938, 10.722], [9.62, 0.558, 11.947], [0.991, 5.988, 10.064], [4.791, 5.529, 7.924], [2.541, 5.151, 12.417], [4.906, 9.277, 12.22], [1.972, 9.331, 7.94], [1.638, 6.504, 6.985], [7.996, 2.298, 13.245], [2.645, 2.581, 15.305], [5.401, 5.038, 11.822], [9.27, 1.555, 6.656], [6.573, 7.714, 5.914], [0.954, 7.455, 10.765], [0.367, 1.914, 6.379], [4.869, 4.063, 5.729], [9.727, 1.27, 16.534], [4.868, 2.918, 8.063], [9.285, 6.987, 6.375], [3.149, 9.836, 8.932], [6.546, 4.404, 12.791], [9.59, 3.572, 8.701], [6.321, 9.27, 5.442], [4.8, 0.383, 12.054], [9.541, 9.507, 8.283], [1.618, 0.712, 10.94], [3.066, 2.214, 6.141], [2.128, 5.087, 10.826], [0.346, 6.641, 5.983], [4.834, 4.286, 23.544], [8.386, 4.406, 23.308], [4.655, 5.628, 22.002], [3.149, 0.714, 26.127], [7.049, 9.67, 20.082], [8.399, 9.806, 25.648], [1.415, 9.417, 23.622], [6.648, 7.4, 27.661], [7.974, 3.738, 19.898], [4.8, 2.849, 22.044], [7.201, 4.825, 21.365], [6.417, 1.636, 22.295], [10.148, 5.961, 26.138], [3.145, 4.587, 27.612], [8.402, 3.297, 27.234], [9.439, 9.917, 18.561], [4.9, 8.548, 27.232], [6.625, 0.385, 23.992], [1.4, 7.078, 25.846], [4.897, 1.832, 25.841], [4.899, 7.08, 25.843], [3.147, 9.838, 27.595], [3.674, 3.596, 18.357], [8.432, 9.606, 23.516], [10.098, 8.507, 23.945], [4.328, 9.894, 15.876], [4.806, 9.898, 18.946], [6.808, 8.42, 23.391], [10.147, 7.4, 27.661], [3.149, 5.961, 26.138], [10.342, 1.288, 20.64], [1.519, 4.402, 23.526], [8.44, 0.708, 22.163], [10.139, 0.578, 23.954], [6.648, 5.964, 26.135], [4.956, 9.435, 23.503], [10.153, 2.147, 27.655], [9.13, 4.418, 18.126], [8.399, 8.551, 27.233], [3.159, 8.332, 23.547], [8.404, 4.556, 25.655], [1.403, 1.831, 25.836], [1.394, 9.803, 25.648], [6.818, 3.134, 23.591], [6.651, 9.843, 27.604], [0.962, 2.867, 18.11], [4.904, 9.804, 25.649], [10.154, 4.59, 27.612], [3.152, 1.631, 22.399], [3.149, 2.144, 27.661], [6.427, 5.64, 23.959], [10.42, 5.749, 23.734], [4.894, 4.554, 25.656], [4.898, 3.297, 27.236], [9.141, 3.276, 21.614], [6.649, 4.59, 27.606], [8.812, 9.969, 16.778], [6.428, 6.702, 22.108], [8.633, 0.534, 19.977], [3.171, 5.651, 24.08], [8.397, 7.08, 25.844], [10.151, 0.712, 26.128], [6.649, 2.15, 27.657], [1.399, 8.547, 27.232], [6.649, 0.714, 26.129], [3.151, 7.398, 27.664], [10.148, 9.841, 27.603], [8.4, 1.831, 25.841], [8.883, 2.146, 18.695], [3.13, 3.079, 23.865], [1.402, 3.296, 27.234], [1.399, 4.552, 25.653], [8.247, 3.594, 11.028], [3.812, 9.247, 17.534], [2.218, 7.779, 15.335], [1.282, 7.81, 22.23], [3.511, 1.117, 15.18], [0.621, 2.061, 13.305], [8.017, 0.015, 14.568], [1.183, 8.853, 14.55], [2.888, 1.657, 20.187], [7.099, 1.98, 20.412], [1.387, 0.392, 22.279], [3.045, 7.43, 20.365], [10.067, 6.158, 20.76], [7.386, 8.534, 17.604], [10.395, 7.736, 13.546], [8.376, 6.435, 22.815], [10.3, 9.133, 15.702], [5.188, 2.095, 15.787], [8.268, 6.216, 12.217], [4.89, 8.033, 21.976], [6.381, 0.799, 12.018], [2.011, 0.028, 14.9], [6.593, 2.356, 16.905], [9.454, 4.25, 13.353], [1.371, 2.83, 22.122], [2.09, 5.414, 21.864], [7.96, 3.099, 16.075], [9.091, 8.645, 21.64], [3.141, 6.948, 21.991], [10.0, 7.142, 22.168], [7.091, 0.698, 17.314], [0.226, 2.795, 10.863], [6.264, 8.503, 18.973], [7.929, 9.123, 12.339], [3.209, 0.985, 17.332], [3.2, 0.346, 24.037], [2.154, 9.003, 17.842], [4.77, 7.725, 17.772], [2.659, 2.256, 18.552], [6.518, 7.046, 19.952], [0.089, 3.607, 15.572], [4.835, 0.331, 22.066], [9.823, 2.997, 17.206], [4.13, 1.009, 13.414], [7.996, 0.496, 12.892], [10.34, 1.776, 22.413], [8.59, 7.603, 13.188], [10.068, 3.147, 23.78]]}, "structure_after_r2SCAN": {"cell_angstrom": [10.5, 10.5, 33.0], "elements": "O O Si O O O O O O Si Si O Si Si Si O O O Si O O O Si O O O Si Si O O Si O O O Si O Si O O Si O O O O O Si O Si O Si Si O O Si Si Si O O O O O Si O O O O Si Si O O O O Hf Hf O Hf O O Hf O Hf O O Hf Hf O Hf O Hf O O O O O O Hf O O O O O Hf O Hf O O Hf Hf O O Hf O O O O O O O O O Hf O O O O Hf O O Hf Hf Hf O O Hf O Hf Hf O O O O O Hf O O W O O W O O W O O O O O O O O O O O O O O W O O O O O W W O O W O O O O O W O O O W O W W W O", "tags": "100001000111110101000100000111101001000111011101100111001001000100101010111212121111222121222211111122111121212122212122121122121111222222221122111111111111111111111111111111111111111111111111", "positions_angstrom": [[5.357, 4.417, 10.31], [2.27, 1.735, 8.526], [4.449, 5.534, 6.329], [8.019, 7.15, 5.336], [8.524, 3.012, 6.56], [10.096, 5.33, 10.47], [5.318, 6.712, 5.588], [0.569, 9.319, 8.776], [6.514, 10.289, 7.826], [2.8, 0.738, 9.742], [2.197, 7.849, 11.701], [5.836, 8.556, 9.849], [0.341, 3.49, 13.88], [0.487, 1.475, 11.714], [6.81, 8.898, 8.644], [6.574, 3.258, 18.221], [5.598, 1.404, 5.963], [8.326, 9.057, 9.26], [6.651, 0.181, 6.228], [6.735, 7.722, 7.534], [9.37, 0.597, 7.98], [7.912, 7.498, 14.668], [8.494, 4.187, 7.673], [1.124, 5.967, 8.452], [9.398, 8.479, 7.027], [2.342, 7.92, 7.305], [1.857, 1.486, 6.938], [9.661, 3.807, 10.273], [4.151, 0.971, 10.634], [2.541, 6.67, 12.755], [8.059, 3.77, 12.6], [7.057, 4.287, 8.374], [4.06, 4.55, 12.532], [2.818, 5.676, 6.235], [5.484, 4.293, 8.718], [1.562, 4.367, 13.337], [4.62, 2.615, 6.461], [8.17, 0.663, 5.791], [8.886, 5.684, 7.257], [4.986, 8.04, 11.106], [1.936, 9.134, 12.633], [5.546, 6.653, 11.721], [1.88, 10.378, 6.706], [3.448, 7.87, 10.668], [9.634, 0.53, 11.8], [1.005, 5.962, 10.054], [4.791, 5.529, 7.924], [2.568, 5.112, 12.361], [4.9, 9.261, 12.179], [1.972, 9.331, 7.94], [1.638, 6.504, 6.985], [7.973, 2.224, 13.194], [2.737, 2.519, 15.256], [5.429, 5.024, 11.818], [9.27, 1.555, 6.656], [6.573, 7.714, 5.914], [0.98, 7.44, 10.715], [0.367, 1.914, 6.379], [4.869, 4.063, 5.729], [9.852, 1.156, 16.345], [4.868, 2.918, 8.063], [9.285, 6.987, 6.375], [3.149, 9.836, 8.932], [6.577, 4.382, 12.771], [9.59, 3.572, 8.701], [6.321, 9.27, 5.442], [4.85, 0.366, 11.973], [9.541, 9.507, 8.283], [1.652, 0.697, 10.912], [3.066, 2.214, 6.141], [2.164, 5.06, 10.768], [0.346, 6.641, 5.983], [5.11, 4.106, 23.317], [8.659, 4.237, 23.114], [4.925, 5.472, 21.781], [3.433, 0.486, 25.887], [7.262, 9.467, 19.895], [8.683, 9.578, 25.409], [1.682, 9.211, 23.376], [6.932, 7.173, 27.422], [8.226, 3.58, 19.759], [5.078, 2.675, 21.837], [7.428, 4.65, 21.18], [6.686, 1.46, 22.116], [10.432, 5.734, 25.899], [3.429, 4.36, 27.372], [8.686, 3.069, 26.995], [9.587, 9.755, 18.358], [5.184, 8.321, 26.993], [6.89, 0.17, 23.76], [1.684, 6.85, 25.606], [5.181, 1.605, 25.602], [5.183, 6.852, 25.604], [3.431, 9.61, 27.355], [3.848, 3.556, 18.139], [8.702, 9.394, 23.299], [10.368, 8.277, 23.687], [4.478, 9.835, 15.711], [4.982, 9.745, 18.778], [7.077, 8.224, 23.158], [10.431, 7.172, 27.421], [3.433, 5.733, 25.899], [10.594, 1.092, 20.414], [1.804, 4.22, 23.287], [8.711, 0.528, 21.983], [10.444, 0.337, 23.711], [6.932, 5.736, 25.896], [5.218, 9.246, 23.257], [10.437, 1.92, 27.415], [9.277, 4.28, 17.992], [8.683, 8.324, 26.994], [3.43, 8.11, 23.271], [8.688, 4.328, 25.416], [1.687, 1.604, 25.597], [1.678, 9.576, 25.408], [7.102, 2.95, 23.386], [6.935, 9.616, 27.365], [1.13, 2.742, 17.975], [5.188, 9.577, 25.409], [10.438, 4.362, 27.373], [3.434, 1.451, 22.188], [3.433, 1.916, 27.422], [6.717, 5.445, 23.724], [10.683, 5.525, 23.467], [5.178, 4.326, 25.416], [5.182, 3.069, 26.997], [9.415, 3.115, 21.404], [6.933, 4.363, 27.367], [8.899, 9.846, 16.621], [6.694, 6.532, 21.886], [8.857, 0.349, 19.833], [3.444, 5.434, 23.84], [8.681, 6.853, 25.604], [10.435, 0.485, 25.889], [6.933, 1.922, 27.418], [1.683, 8.32, 26.993], [6.933, 0.487, 25.89], [3.435, 7.17, 27.425], [10.432, 9.614, 27.364], [8.684, 1.604, 25.602], [9.102, 1.969, 18.543], [3.399, 2.878, 23.637], [1.686, 3.068, 26.995], [1.683, 4.324, 25.414], [8.256, 3.557, 11.003], [3.991, 9.119, 17.358], [2.37, 7.737, 15.23], [1.545, 7.638, 21.935], [3.655, 1.089, 15.11], [0.624, 1.986, 13.253], [8.109, -0.066, 14.436], [1.329, 8.831, 14.475], [3.156, 1.583, 19.988], [7.351, 1.789, 20.235], [1.667, 0.213, 22.04], [3.336, 7.231, 20.074], [10.301, 5.989, 20.484], [7.504, 8.404, 17.419], [10.48, 7.756, 13.422], [8.652, 6.26, 22.563], [10.444, 9.044, 15.607], [5.31, 2.056, 15.628], [8.317, 6.19, 12.219], [5.17, 7.884, 21.683], [6.436, 0.733, 11.865], [2.129, -0.014, 14.824], [6.725, 2.274, 16.772], [9.464, 4.164, 13.307], [1.635, 2.65, 21.887], [2.377, 5.224, 21.613], [8.101, 2.999, 15.952], [9.357, 8.483, 21.39], [3.411, 6.767, 21.706], [10.26, 6.964, 21.9], [7.216, 0.612, 17.16], [0.258, 2.788, 10.831], [6.419, 8.327, 18.814], [7.94, 9.07, 12.227], [3.416, 0.911, 17.197], [3.474, 0.118, 23.789], [2.329, 8.942, 17.694], [4.921, 7.582, 17.541], [2.856, 2.207, 18.384], [6.735, 6.832, 19.708], [0.207, 3.555, 15.485], [5.107, 0.158, 21.836], [9.976, 2.849, 17.093], [4.21, 1.028, 13.314], [8.036, 0.43, 12.771], [10.633, 1.579, 22.2], [8.673, 7.604, 13.132], [10.332, 2.908, 23.564]]}, "notes_on_the_results": {"note": "This is one small cell. Its step scatters from cell to cell by 0.6 to 1.2 V, depending on the layer, so only the mean of many is a prediction. A state's shares are as the DFT code divides it among the atoms, and another division would give other shares. In 25 of the 108 cells in the mean, cutting 3 bonds or fewer would part the two films. The other 83 have a mean shift of −0.36 ± 0.10 V."}, "run_times": ["melt and quench of 2 cells with the learned potential PET-MAD, 64 runs (192 atoms): 2,823 to 6,207 s each on 4 vCPUs (AMD EPYC, Intel Xeon).", "r²SCAN relaxation, 128 runs (192 atoms): 179 to 1,510 s each on 16 vCPUs (AMD EPYC, Intel Xeon).", "HSE06 single point, 4 runs (192 atoms): 663 to 1,367 s each on 16 vCPUs (AMD EPYC, Intel Xeon)."]}